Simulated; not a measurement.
{"property": "adsorption energy beyond DFT", "adsorbate": "InMe3", "adsorbate_name": "trimethylindium", "adsorbate_formula": "C3H9In", "surface": "bare TiN(100)", "series": ["Adsorption of the compounds MMe3 on bare TiN(100), changing the central atom M", "Adsorption of InMe3 on the bare (100) faces of cubic nitrides and carbides, changing the compound", "Adsorption of InMe3 on the metals, nitrides and oxides that meet in selective deposition, changing the surface"], "definition": "The energy of the slab with one adsorbate, less those of the relaxed clean slab and the free adsorbate, so that a negative one means binding. It has no zero-point, thermal or spin–orbit term.", "slab": "The slab was cut from the bulk crystal, with 4 atomic layers. The lowest 2 are held at the bulk's places. Its cell has 52 Ti and 52 N, and one adsorbate on one side, which is 0.86 per nm².", "structures": "A value beyond DFT is from single points on r²SCAN+rVV10's lattice and structures, and not at its own minimum. The structure with the adsorbate is the lowest found in which it stays whole, from poses that learned potentials proposed. Its In is bonded to 1 N of the surface.", "methods": {"RPA": "Exact exchange and the RPA's correlation on PBEsol's orbitals, with PAW, cutoffs of 570 eV for the orbitals and 200 eV for the response, and the DFT code's own corrections for that cutoff and for the mesh. It takes the whole slab, without spin, in a cell 24 Å high, with a shifted 2×2 mesh, and the free adsorbate in a box. The slab has Fermi–Dirac smearing of 0.1 eV.", "the functionals": "Plane-wave PAW DFT, with a dipole correction and Gaussian smearing of 0.2 eV, extrapolated to none. r²SCAN+rVV10 relaxed the slabs at a cutoff of 570 eV with a shifted 2×2 mesh, and their energies are single points with a Γ-centred 3×3 mesh. rev-vdW-DF2 and vdW-DF2 each relaxed the lowest structure and its references again, with no search of its own (so a looser form may be lower in it) and with the slab scaled to its own lattice, at 510 eV (570 for vdW-DF2). The free adsorbate is in a box, at Γ with 0.01 eV of smearing, relaxed from a conformer that the learned potential OrbMol chose. The DFT code's cutoffs are the middle of a smooth edge, and its single points have its search for lower electronic states. The slab's runs have no spin."}, "known_errors": {"beyond DFT": "This sort of face and adsorbate is unchecked against measurements. In tests of convergence alone, a finer mesh or a higher response cutoff moved the RPA by 0.01 eV (1%) on average.", "the functionals": "Against 5 measured energies of small molecules on RuO₂, IrO₂ and TiN, r²SCAN+rVV10 failed our check. It missed them by 0.47 eV on average (41% of their mean), mostly binding too strongly. The other methods' errors in the energies were 31% in rev-vdW-DF2, 17% in vdW-DF2 and 36% in RPBE. None of those adsorbates had In. Against the RPA on its own structures, on Cu, Ru, Mo and TiN, r²SCAN+rVV10 bound molecules more strongly by 0.42 eV on average (44%, in 38 cases), and atoms and radicals by 0.45 eV (12%, in 17). rev-vdW-DF2 did so by 21% and 13%. In 70 random cases, two searches that were at least as thorough as this one differed by over 0.05 eV in five (by up to 1.2 eV, or about 50%), and in a sixth only one of them found a minimum with the molecule whole. So a lower structure is missed in a few per cent or more. In 25 cases, 1.3 to 2 times the area moved the energy by 0.02 eV on average (1%), and 0.19 at most. On ten metallic faces two more held layers moved CO's and O's energies by 0.06 eV on average (2%), and by 0.13 at most. "}, "adsorption_energy_eV": {"RPA": -1.19, "r²SCAN+rVV10": -1.48, "rev-vdW-DF2": -1.14, "vdW-DF2": -0.84}, "agreement": "All the methods agree on the sign.", "structure": {"about": "In Å, from the slab's nearest atom, with z along the outward normal.", "cell_ang": [[10.77, 0.0, 0.0], [0.0, 10.77, 0.0], [0.0, 0.0, 27.0]], "adsorbate": ["In -0.27 -0.03 2.32", "C 1.05 -1.69 2.89", "H 0.86 -2.62 2.34", "H 0.82 -1.91 3.94", "H 2.11 -1.45 2.80", "C 0.09 2.08 2.82", "H 1.15 2.33 2.81", "H -0.29 2.20 3.83", "H -0.44 2.82 2.21", "C -2.37 -0.64 2.67", "H -3.21 -0.36 2.03", "H -2.41 -1.72 2.83", "H -2.56 -0.14 3.62"], "nearest_atoms_of_the_slab": ["N 0.00 0.00 0.00", "N -4.17 -0.83 -0.08", "Ti -2.13 -0.42 -0.15", "Ti -0.42 2.12 -0.17", "Ti 0.42 -2.11 -0.18", "N -0.84 4.15 -0.05", "N 0.83 -4.14 -0.04", "N 2.49 -1.66 -0.08", "N 1.66 2.49 -0.07", "N -2.50 1.67 -0.05", "N -1.67 -2.50 -0.06", "Ti -4.58 1.25 -0.21", "Ti 1.24 4.57 -0.20", "Ti -3.74 -2.91 -0.20", "Ti 2.90 -3.73 -0.20", "Ti 2.10 0.42 -0.21", "Ti -2.91 3.73 -0.20", "Ti -1.25 -4.56 -0.20", "Ti -6.21 -1.25 -0.21"]}, "run_times": ["the RPA on PBEsol's orbitals, in the DFT code, 2 runs (104 to 117 atoms): 251 to 260 s each on one H200.", "the RPA on PBEsol's orbitals, for the free adsorbate, in the DFT code (13 atoms): 40 s on one H200."]}